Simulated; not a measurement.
{"formula": "PbZrO3", "space_group": "Pba2", "property": "Pockels effect", "method": {"name": "r²SCAN perturbation theory for χ⁽²⁾, the Raman tensors, the Born charges and the vibrations at Γ, in a clamped cell at 0 K and at low optical frequency", "program": "The DFT code, with our own scripts for combining those by Veithen, Gonze and Ghosez's formula", "known_error": "The error of these figures isn't known, since our tests against measurement counted no such run."}, "notes": ["Where a cation has a lone pair, as Pb, Bi and Sn can, r²SCAN can greatly overstate the polar distortion, as it did in PbTiO₃ and Sn₂P₂S₆.", "The values leave out spin–orbit coupling.", "The remaining notes are on the crystal's structure and ground state.", "The gap in r²SCAN is typically 20 to 30% too narrow, by our tests.", "With spin–orbit coupling a gap in r²SCAN is usually too narrow, so it needn't be nearer the real one than the gap without."], "caution": "Some of these results are doubtful; see the notes after them.", "values": {"largest_r_pm_per_V": null, "largest_n3r_pm_per_V": null, "largest_n3r_over_the_permittivity_along_the_field_pm_per_V": null}, "structure": {"cell": {"a": 5.948, "b": 11.8, "c": 4.185}, "sites": [["Pb", "4c", 0.1912, 0.1344, 0], ["Zr", "4c", 0.2386, 0.3781, 0.4515], ["O", "2a", 0, 0, 0.3893], ["O", "2b", 0, 0.5, 0.4171], ["O", "4c", 0.0307, 0.2394, 0.4129], ["O", "4c", 0.2162, 0.8655, 0.9325]], "relaxed_in": "r²SCAN", "starting_structure": "a calculated one from the Materials Project"}, "ground_state": {"method": "r²SCAN", "program": "dft", "energy_above_hull_meV_per_atom": 37, "magnetic_order": "none"}, "notes_on_the_results": {"notes": ["This run failed a check, so its figures are only in these notes, as calculated, and aren't given as values. A polar vibration, at 11 cm⁻¹, is too near zero to tell whether the crystal would distort, since for such a vibration a real frequency under 25 cm⁻¹ can't be told from an imaginary one. That vibration's kinetic energy is 59% Pb and 33% O. The polar vibrations' springs are so weak, above all that of the one at 11 cm⁻¹, that an error of 0.06 eV/Å² in the force constants could change the result by more than a quarter.", "The electrons' response keeps r²SCAN's own gap, which is about 3.6 eV on its k-mesh, though a mesh can miss the band edges. The cell is clamped, as above its acoustic resonances, so the part that a piezoelectric strain adds is left out.", "r in pm/V, with its electrons' and its ions' parts in brackets, and x, y and z along a, b and c: r₄₂ = +133 (+0.25, +133), r₃₃ = +10.9 (+0.30, +10.6), r₂₃ = +5.27 (+0.24, +5.03), r₅₁ = +3.19 (+0.13, +3.06), r₁₃ = +2.47 (+0.13, +2.34), and symmetry gives the rest.", "The largest coefficient for any polarisation of the light and direction of the field is 134 pm/V, for light polarised at θ = 45° from z and φ = 90° from x, and a field at θ = 87° from z and φ = 90° from x. The clamped permittivity along that field is 1898.", "Of that coefficient, taken as positive, the electrons give +0.27 pm/V and the ions +133. The ions' largest part comes from the vibration at 11 cm⁻¹ (+129 pm/V, with its kinetic energy 59% on Pb and 33% on O). With the force constants stiffer by an assumed error of 0.06 eV/Å², the largest r would be about 35.1 pm/V. With them as much softer, it could change far more.", "The electrons' refractive index n at low frequency is 2.318 for light polarised along a, 2.355 along b and 2.328 along c. A field E changes the refractive index n by −n³rE/2.", "The product n³r reaches 1714 pm/V, for about the same light and field as r.", "The ratio of n³r to the clamped permittivity along the field reaches 3.29 pm/V, for light polarised at θ = 41° from z and φ = 90° from x, and a field at θ = 8° from z and φ = 90° from x. There n is 2.339, the clamped permittivity is 104, and r is 26.7 pm/V, of which the electrons give +0.31 pm/V and the ions +26.4. The ions' largest parts come from the vibrations at 11 cm⁻¹ (+17.8 pm/V, with its kinetic energy 59% on Pb and 33% on O) and 96 cm⁻¹ (+4.00 pm/V, with 42% on O, 35% on Pb and 22% on Zr). With the force constants stiffer by an assumed error of 0.06 eV/Å², the r in the largest n³r over the permittivity would be about 12.5 pm/V. With them as much softer, it could change far more.", "The remaining notes are on the crystal's structure and ground state.", "The crystal's relaxation began in space group Pba2 with 40 atoms in the primitive cell, and ended within 0.03 Å of a smaller cell in that group."]}, "run_times": {"this_property": ["r²SCAN DFPT Raman tensors and χ⁽²⁾ with their ground state (20 atoms, 24 k-points, 105-point k-mesh for the density and further k-points of its own for the field's response): 2.4 min on 16 vCPUs (Intel Xeon).", "r²SCAN DFPT Γ-point phonons, permittivity and Born charges with their ground state (20 atoms, 32 k-points, further k-points of its own for the field's response): 66 s on 16 vCPUs (AMD EPYC).", "r²SCAN DFPT Γ-point phonons with their ground state (20 atoms, 150 k-points): 2.4 min on 16 vCPUs (AMD EPYC).", "Together these used 95 vCPU-minutes."]}}